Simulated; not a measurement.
{"formula": "VMnCoGa", "space_group": "P-43m", "property": "magnetic moments under pressure", "method": {"name": "r²SCAN, from cells of slightly less and more volume with the shape and atoms relaxed, at 0 K", "program": "dft", "known_error": "In our tests of r²SCAN on three strongly magnetic metals, the net moment's fall with pressure was within 12% of the measured one in two of them, but three times too small in YFe₂, and in 29 crystals whose d ln m/d ln V was 1 or more, another meta-GGA found no magnetic order in half, and typically differed by a factor of two in the rest."}, "notes": ["r²SCAN can give V, Cr or Mn moments that are too large, or that the real metal lacks, and may then make it far too soft. In one test, on ten metals in which a third or more of the atoms were of those elements and had at least 1 μB, three bulk moduli were 24 to 43% below the measured ones, and the rest within 18%.", "The remaining notes are on the crystal's structure and ground state.", "r²SCAN puts the magnetic metals Cr, Fe and Co too low in energy beside many of their compounds, so one that has been made can seem unstable, most of all where that element is among its competing phases.", "r²SCAN can give a metal moments that are too large, or that the real one lacks, and can choose the wrong order."], "values": {"log_moment_slope_with_log_volume": 4.01, "hydrostatic_bulk_modulus_GPa": 84.1}, "structure": {"cell": {"a": 5.814}, "sites": [["V", "4e", 0.2514, 0.2514, 0.2514], ["Mn", "1a", 0, 0, 0], ["Mn", "3d", 0.5, 0, 0], ["Co", "1b", 0.5, 0.5, 0.5], ["Co", "3c", 0, 0.5, 0.5], ["Ga", "4e", 0.7429, 0.7429, 0.7429]], "relaxed_in": "r²SCAN", "starting_structure": "a calculated one from the Materials Project"}, "ground_state": {"method": "r²SCAN", "program": "dft", "energy_above_hull_meV_per_atom": 53, "magnetic_order": "ferrimagnetic"}, "notes_on_the_results": {"notes": ["With 0.5% less and more volume (steps of 0.005 in ln V), and the shape and atoms relaxed, in the same magnetic order, the pressure changes by +0.431 and −0.410 GPa, which is a bulk modulus of 84.1 GPa.", "The integral of the spin density's size, which is 1.31 μB per atom, changes by −2.02% when squeezed and by +1.98% when stretched, so d ln m/d ln V is 4.01. The net moment changes by −0.0176 and +0.0199 μB per formula unit.", "The usual steps of 2%, with a looser tolerance on the forces, were set aside, since their modulus differed from the one that their energies imply. The cause may be numerical, but these results may also hold only for small changes of volume.", "Its elastic constants, which are themselves uncertain, give a hydrostatic bulk modulus that differs by over 5%, so the modulus and any slopes are rough.", "The three cells that give the values were all relaxed in the DFT code. The run times, inputs and messages also cover those of the larger steps."]}, "run_times": {"this_property": ["r²SCAN relaxation in a fixed cell, 3 runs (16 atoms, 500 k-points, spin-polarised): from 24 s (3 steps) to 43 s (4 steps) on 16 vCPUs (AMD EPYC), summing to 1.8 min.", "r²SCAN relaxation in a fixed cell, 3 runs (16 atoms, 500 k-points, spin-polarised, 4 steps): 2.3 to 4.7 min each on 4 vCPUs (Intel Xeon), summing to 11 min.", "Together these used 74 vCPU-minutes."]}}